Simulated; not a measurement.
{"formula": "Y6SbAs2P3", "space_group": "C2/m", "property": "band gap", "method": {"name": "HSE06, without phonons or spin–orbit coupling, but for the values that name the coupling", "program": "dft", "known_error": "In our tests HSE06 closed several narrow gaps, of up to 0.3 eV, and an optical one of 0.75 eV. A zero can also be false where the real crystal has a lower symmetry."}, "structure": {"cell": {"a": 17.949, "b": 4.101, "c": 8.253, "beta": 103.42}, "sites": [["Y", "4i", 0.1666, 0, 0.5865], ["Y", "4i", 0.1729, 0, 0.0834], ["Y", "4i", 0.4989, 0, 0.266], ["Sb", "2a", 0, 0, 0], ["As", "4i", 0.333, 0, 0.6656], ["P", "2c", 0, 0, 0.5], ["P", "4i", 0.3338, 0, 0.1681]], "relaxed_in": "r²SCAN", "starting_structure": "a calculated one from the Alexandria database"}, "values": {"band_gap_eV": 0.0, "band_gap_with_spin_orbit_eV": 0.0}, "ground_state": {"method": "r²SCAN", "program": "dft", "energy_above_hull_meV_per_atom": 28, "band_gap_eV": 0.0, "band_gap_with_spin_orbit_eV": 0.0, "magnetic_order": "none"}, "notes_on_the_results": {"notes": ["The valence and conduction bands overlap, by at least 0.48 eV.", "When HSE06 is made self-consistent with spin–orbit coupling, any gap is still under 0.05 eV."]}, "run_times": {"this_property": ["HSE06 single point with band energies (12 atoms, 80 k-points, bands at 2 k-points): 36 s on 16 vCPUs (AMD EPYC).", "HSE06+SOC single point (12 atoms, 80 k-points): 5.5 min on 16 vCPUs (AMD EPYC).", "Together these used 98 vCPU-minutes."]}}